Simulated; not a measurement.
{"formula": "Cs5K3Cl8", "space_group": "R-3m", "property": "relaxed structure and formation energy", "method": {"name": "r²SCAN+rVV10", "program": "dft"}, "notes": ["A learned potential took the relaxation's first steps, and DFT finished it. No distortion of lower symmetry was looked for, except any that an order of spins or orbitals brings, so the crystal may be unstable against one.", "The hull is built from a list of measured and predicted phases of these elements, in the same method. Most of those were relaxed by a learned potential and then loosely by DFT, which in a few left the potential's cell as it was.", "A label such as Cs1 counts that element's sites, in the structure's order.", "The formation energy is relative to bcc Cs, bcc K and Cl₂ molecules.", "Our list of phases has no other structure of this formula, so none was compared.", "The gap of a halide in r²SCAN+rVV10 is typically 25 to 35% too narrow, by our tests."], "values": {"formation_energy_eV_per_atom": -2.279, "energy_above_hull_meV_per_atom": 43, "cohesive_energy_eV_per_atom": 3.35, "band_gap_eV": 5.33, "gap_is_direct": true, "least_direct_gap_eV": 5.33, "density_g_per_cm3": 2.97, "volume_Å3_per_atom": 37.18, "magnetic_order": "none", "dimensions_of_bonding": 3, "is_polar": false, "nearest_neighbours_Å": {"K–Cl": 3.2, "Cs–Cl": 3.34}, "neighbours": {"Cs1": "6 Cl at 3.34 Å [CsCl₆ octahedron, angles 86 to 94°]", "Cs2": "6 Cl at 3.34 Å [CsCl₆ octahedron, angles 85 to 95°]", "Cs3": "6 Cl (2 at 3.46 and 4 at 3.48 Å) [CsCl₆ octahedron, angles 85 to 95°]", "K": "6 Cl (4 at 3.20 and 2 at 3.22 Å) [KCl₆ octahedron, angles 86 to 94°]", "Cl1": "3 K at 3.22 Å and 3 Cs at 3.46 Å", "Cl2": "2 K at 3.20 Å and 4 Cs (2 at 3.34 and 2 at 3.48 Å)"}, "lowest_mixture_of_other_formulas": [{"formula": "CsCl", "space_group": "Pm-3m", "share_of_atoms": 0.625, "formation_energy_eV_per_atom": -2.341, "structure_is_from": "the Materials Project"}, {"formula": "KCl", "space_group": "Fm-3m", "share_of_atoms": 0.375, "formation_energy_eV_per_atom": -2.288, "structure_is_from": "the Materials Project"}], "energy_above_that_mixture_meV_per_atom": 43}, "structure": {"cell": {"a": 9.399, "c": 23.323}, "sites": [["Cs", "3a", 0, 0, 0], ["Cs", "3b", 0, 0, 0.5], ["Cs", "9d", 0.5, 0, 0.5], ["K", "9e", 0.5, 0, 0], ["Cl", "6c", 0, 0, 0.259], ["Cl", "18h", 0.1597, 0.8403, 0.5902]], "relaxed_in": "r²SCAN+rVV10", "before_relaxation": {"source": "a calculated one from the Alexandria database", "space_group": "R-3m", "cell": {"a": 9.626, "c": 23.692}, "sites": [["Cs", "3a", 0, 0, 0], ["Cs", "3b", 0, 0, 0.5], ["Cs", "9d", 0.5, 0, 0.5], ["K", "9e", 0.5, 0, 0], ["Cl", "6c", 0, 0, 0.2574], ["Cl", "18h", 0.1606, 0.8394, 0.5894]]}}, "notes_on_the_results": {"notes": ["The relaxed crystal is itself among the listed phases, one from Alexandria.", "No moments survive from a start with parallel spins.", "The band gap is direct, at Γ."], "on_the_method": {"known_error": "On compounds with a large volume per atom in our tests, it missed measured formation enthalpies by 0.06 eV per atom and volumes by 1.7% on average. Its competing phases and elements may have used any of our builds. Put on one zero, their energies agreed within 0.13 meV per atom in nine of ten, but about one magnetic run in fifty ended in another state."}}, "run_times": {"relaxation_and_ground_state": ["The learned potential PET-MAD, first guess at the structure, which DFT may not use (16 atoms): 21 s on 4 vCPUs (Intel Xeon).", "r²SCAN+rVV10 single point (16 atoms, 16 k-points, spin-polarised): 9 s on 4 vCPUs (AMD EPYC).", "r²SCAN+rVV10 relaxation, 2 runs (16 atoms): 7 s (4×4×4 k-mesh, 2 steps) and 12 s (16 k-points, 5 steps) on 16 vCPUs (Intel Xeon).", "r²SCAN+rVV10 single point with band energies, 2 runs (16 atoms, 16 k-points): 5 s (bands at 15 k-points) and 12 s (bands at 26 k-points) on 16 vCPUs (Intel Xeon).", "r²SCAN+rVV10 single point with band energies, 2 runs (16 atoms, 16 k-points, bands at 4 k-points): 7 s each on 4 vCPUs (AMD EPYC).", "Together these used 13 vCPU-minutes."]}}